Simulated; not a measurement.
{"formula": "ZnPSeS2", "space_group": "C2/m", "property": "dielectric response", "method": {"name": "r²SCAN perturbation theory for the field, and r²SCAN+rVV10 finite displacements for the vibrations, at 0 K", "program": "dft", "known_error": "In our tests against measurements, in r²SCAN, electronic permittivities of main-group and closed-shell compounds were typically 4% too high (65 crystals), and static ones under 20 were 4% off (85, mostly measured at room temperature)."}, "notes": ["The indices and the reflectance, at normal incidence, hold well below the gap and above the vibrations, and the polarisability is by Clausius and Mossotti's relation. A single permittivity is a mean over directions, and the single index and the reflectance follow from the mean electronic permittivity. The principal indices are listed lowest first, and the birefringence is their spread.", "Tensors have x along a and y in the plane of a and b, and a Born tensor is that of the atom at its site's listed position, with a row for each direction of the field.", "The listed frequencies are harmonic, at Γ and transverse, with each degenerate set given once. Stability away from Γ wasn't calculated.", "The remaining notes are on the crystal's structure and ground state.", "The gap in r²SCAN+rVV10 is typically 20 to 30% too narrow, by our tests."], "structure": {"cell": {"a": 6.109, "b": 10.396, "c": 6.917, "beta": 106.89}, "sites": [["Zn", "4g", 0, 0.1693, 0], ["P", "4i", 0.4376, 0, 0.8336], ["Se", "4i", 0.2464, 0, 0.2564], ["S", "8j", 0.2442, 0.3345, 0.2394]], "relaxed_in": "r²SCAN+rVV10", "starting_structure": "a calculated one, made by putting other elements into a structure from the Materials Project or the Crystallography Open Database and relaxing it with the learned potential PET-OMat"}, "values": {"static_permittivity": 14.1, "electronic_permittivity": 6.45, "ionic_permittivity": 7.68, "refractive_index": 2.54, "principal_refractive_indices": [2.119, 2.712, 2.737], "birefringence": 0.618, "reflectance_below_the_gap": 0.189, "electronic_polarisability_Å3_per_formula_unit": 16.2, "static_permittivity_tensor": [[20.1, 0, -0.24], [0, 17.2, 0], [-0.24, 0, 5.12]], "electronic_permittivity_tensor": [[7.49, 0, -0.02], [0, 7.36, 0], [-0.02, 0, 4.49]], "born_charges_e": [{"site": "Zn", "mean": 2.47, "tensor": [[2.99, 0, 0.04], [0, 3.06, 0], [0.07, 0, 1.37]]}, {"site": "P", "mean": 2.2, "tensor": [[2.97, 0, -0.1], [0, 2.89, 0], [-0.02, 0, 0.73]]}, {"site": "Se", "mean": -1.36, "tensor": [[-2.09, 0, -0.17], [0, -1.34, 0], [-0.06, 0, -0.66]]}, {"site": "S", "mean": -1.65, "tensor": [[-1.93, 0.58, 0.11], [0.5, -2.31, -0.18], [0.01, -0.01, -0.72]]}], "infrared_active_frequencies_cm-1": [89, 113, 130, 132, 161, 177, 224, 226, 276, 375, 509, 561], "permittivity_that_each_adds": [3.33, 2.75, 0.05, 0.31, 0.0, 0.19, 0.31, 0.08, 0.09, 0.08, 0.24, 0.24], "other_optical_frequencies_cm-1": [52, 70, 78, 109, 125, 161, 164, 211, 224, 246, 247, 333, 486, 551, 561], "highest_polar_longitudinal_frequency_cm-1": 590}, "ground_state": {"method": "r²SCAN+rVV10", "program": "dft", "energy_above_hull_meV_per_atom": 5, "magnetic_order": "none"}, "notes_on_the_results": {"notes": ["Light that passes straight through the layers has indices of 2.712 and 2.737, which differ by 0.025.", "For a field straight across the layers the static permittivity is 5.12. Of the 7.68 that the ions add to the mean permittivity, 3.33 comes from the vibration at 89 cm⁻¹ (kinetic energy 68% Zn and 22% Se) and 2.75 from that at 113 cm⁻¹ (72% Zn, 13% S and 11% Se). The polar vibrations' mean frequency, weighted by what each adds and taken over inverse squares, is 107 cm⁻¹.", "The lowest optical vibration's kinetic energy is 74% Zn and 20% Se, and the highest one's 60% P and 40% S.", "The structure's symmetry forbids piezoelectricity."]}, "run_times": {"this_property": ["r²SCAN+rVV10 finite-difference Γ-point phonons with their ground state (10 atoms, 84 k-points): 34 s on 16 vCPUs (AMD EPYC).", "r²SCAN DFPT permittivity and Born charges with their ground state (10 atoms, 84 k-points, further k-points of its own for the field's response): 30 s on 16 vCPUs (AMD EPYC).", "Together these used 17 vCPU-minutes."]}}